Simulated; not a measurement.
{"formula": "C16H6O10V2", "space_group": "I4_122", "property": "Bader charges", "method": {"name": "r²SCAN+rVV10, with Bader's analysis of the density", "program": "our DFT code", "known_error": "In our tests on over 100 crystals, our DFT code's and VASP's mean charges of an element differed by 0.01 e in the median, and by about 0.3 e at most, in perchlorates, where our DFT code's match a calculation with all the electrons."}, "notes": ["Sites are numbered by element in the order of the structure's list, and are given only where an element's atoms differ by 0.05 e or more.", "A Bader charge is not an oxidation state: in a salt it's usually smaller, and in an alloy it also counts how the atoms share the space.", "Our own script averages the atoms' charges, and gives any maximum of the density on a bond between two like atoms of a non-metal or metalloid to those atoms.", "The remaining notes are on the crystal's structure and ground state.", "Without a U, the gap in r²SCAN+rVV10 of a compound with moments on an open d shell can be several times too narrow.", "r²SCAN+rVV10 can choose the wrong magnetic order, or give one to a crystal that really has none."], "caution": "The crystal's structure or ground state is in some doubt; see the notes after the results.", "values": {"mean_charges_e": {"V": 2.23, "H": 0.09, "C": 0.42, "O": -1.17}, "charges_of_unlike_sites_e": {"C1": 0.0, "C2": 0.01, "C3": -0.02, "C4": 0.0, "C5": 1.7, "O1": -0.99, "O2": -1.22, "O3": -1.22}, "mean_basin_volumes_Å3": {"V": 7.1, "H": 6.3, "C": 9.4, "O": 15.4}}, "structure": {"cell": {"a": 15.008, "c": 11.866}, "sites": [["V", "8e", 0.1983, 0.8017, 0], ["H", "8c", 0, 0, 0.1098], ["H", "16g", 0.0707, 0.6245, 0.8288], ["C", "8c", 0, 0, 0.201], ["C", "8c", 0, 0, 0.4381], ["C", "16g", 0.0402, 0.5689, 0.8721], ["C", "16g", 0.0422, 0.5677, 0.9893], ["C", "16g", 0.0924, 0.6391, 0.0481], ["O", "8f", 0.7594, 0.25, 0.125], ["O", "16g", 0.1044, 0.711, -0.0062], ["O", "16g", 0.12, 0.6232, 0.146]], "relaxed_in": "r²SCAN+rVV10", "starting_structure": "a measured one from the Crystallography Open Database"}, "ground_state": {"method": "r²SCAN+rVV10", "program": "our DFT code", "energy_above_hull_meV_per_atom": 181, "magnetic_order": "ferromagnetic", "kind_of_order_is_decided_in_this_method": false}, "notes_on_the_results": {"notes": ["The basins leave out 47% of the cell, where the density is under 0.001 electrons per bohr³.", "The remaining notes are on the crystal's structure and ground state.", "The magnetic order is undecided, since the lowest states are too close to rank with confidence."]}, "run_times": {"this_property": ["Our DFT code, r²SCAN+rVV10 single point with Bader charges, with its SCF unconverged (68 atoms, 96 k-points, spin-polarised): 22 min on 16 vCPUs (AMD EPYC).", "Our DFT code, r²SCAN+rVV10 single point with Bader charges (68 atoms, 96 k-points, spin-polarised): 9.6 min on 32 vCPUs (AMD EPYC).", "Together these used 11 vCPU-hours."]}}